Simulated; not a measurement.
{"formula": "Ti2Nb3Ge3", "space_group": "Cmcm", "property": "Bader charges", "method": {"name": "r²SCAN, with Bader's analysis of the density", "program": "our DFT code", "known_error": "In our tests on over 100 crystals, our DFT code's and VASP's mean charges of an element differed by 0.01 e in the median, and by about 0.3 e at most, in perchlorates, where our DFT code's match a calculation with all the electrons."}, "notes": ["Sites are numbered by element in the order of the structure's list, and are given only where an element's atoms differ by 0.05 e or more.", "A Bader charge is not an oxidation state: in a salt it's usually smaller, and in an alloy it also counts how the atoms share the space.", "Our own script averages the atoms' charges, and gives any maximum of the density on a bond between two like atoms of a non-metal or metalloid to those atoms.", "Electrons between the atoms, as in an electride, count as an atom's unless the density has a maximum there."], "structure": {"cell": {"a": 13.503, "b": 7.453, "c": 5.18}, "sites": [["Ti", "8e", 0.1656, 0, 0], ["Nb", "4c", 0, 0.2989, 0.25], ["Nb", "8g", 0.1243, 0.6267, 0.25], ["Ge", "4c", 0, 0.9048, 0.25], ["Ge", "8g", 0.1994, 0.3019, 0.25]], "relaxed_in": "r²SCAN", "starting_structure": "a calculated one from the Alexandria database"}, "values": {"mean_charges_e": {"Ti": 1.12, "Nb": 0.68, "Ge": -1.42}, "charges_of_unlike_sites_e": {"Ge1": -1.39, "Ge2": -1.44}, "mean_basin_volumes_Å3": {"Ti": 10.5, "Nb": 16.7, "Ge": 19.8}}, "ground_state": {"method": "r²SCAN", "program": "our DFT code", "energy_above_hull_meV_per_atom": 49, "magnetic_order": "none"}, "notes_on_the_results": {"notes": ["The remaining notes are on the crystal's structure and ground state.", "The crystal's relaxation began in space group P6_3/mcm with 16 atoms in the primitive cell, and didn't keep that symmetry.", "Another structure of this formula, one from our own calculations in space group Fmm2, lies 40 meV per atom below the crystal."]}, "run_times": {"this_property": ["Our DFT code, r²SCAN single point with Bader charges (32 atoms, 240 k-points): 52 s on 16 vCPUs (AMD EPYC)."]}}